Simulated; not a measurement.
{"compound": "Ta(tBu-amd)2(NtBu)F", "formula": "C24H51FN5Ta", "g_per_mol": 609.7, "ligands_with_charges_guessed_from_their_bond_lengths": {"tBu-amd": "CC(C)(C)N=C(C)[N-]C(C)(C)C, bound by 2 N", "NtBu": "CC(C)(C)[N-2], bound by 1 N", "F": "[F-], bound by 1 F"}, "crystal": "The start is a measured structure (at 100 K, Wiedmann et al., 2009, doi:10.1021/ic900454g; COD 4338662). Some of its sites were disordered, and only one of each was kept. As it's used here, it's in P2_1/c and is made of molecules, with 4 C24H51FN5Ta in a primitive cell.", "method": "Plane-wave PAW DFT in VASP 6.6.1, at 520 eV, without spin–orbit coupling. rev-vdW-DF2 relaxed the crystal, with its cell and in its starting symmetry unless a mode at Γ proved clearly unstable, and the free molecule. r²SCAN-D4, r²SCAN+rVV10 and, in all but the dearest crystals, PBE0-D4 are single points on those structures. The compound is taken to stay this crystal and to evaporate whole: melting, other crystal forms, the loss of a ligand and decomposition weren't calculated, so a value doesn't show that it can be sublimed. Each molecule is in a cube that keeps it over 9 Å from its images, with a dipole correction. The crystal's k-mesh is 2×1×1 for its energies, in a primitive cell of 10.1×16.2×17.3 Å, and repeats over at least 10.5 Å for its relaxation. PBE0's exact exchange is cut off at 7 Å in both phases. No larger or smaller molecule was tried in the vapour. Its vibrations weren't calculated, so it has no vapour pressure, and the crystal's stability is untested.", "known_errors": ["In a check against measurements, rev-vdW-DF2 met our marks for enthalpies and temperatures, but missed our mark for changes between like compounds. They're mostly halides, carbonyls, cyclopentadienyls and β-diketonates, with no amide or alkoxide. Some vibrations, single points and gases' shapes were redone after its first scores.", "On 69 measured crystals the enthalpy's mean error was 13% in rev-vdW-DF2, 13% in r²SCAN-D4, 19% in r²SCAN+rVV10 and 11% in PBE0-D4, with biases of +8%, +3%, +17% and +3%. Part of that is the measurements', as two of one compound differ by 13% on average, in the 39 that have several. In rev-vdW-DF2 the change between 92 like pairs was off by 14 kJ/mol (81% of its mean size), with the right sign in 40 of the 53 changes of 10 kJ/mol or more.", "On 29, the kelvins at which a measured pressure is reached were off by 8%, 12%, 8% and 12%, in that order of methods, and the pressures by a mean 1.0, 1.6, 1.0 and 1.7 powers of ten. For the 16 metal-organics, hypothetical packings included, log10 of the calculated pressure over the measured one averaged +1.2, +1.9, +0.1 and +2.4, and 9 M(acac)3's entropies of sublimation were 12 to 20% too high, which r²SCAN+rVV10's high enthalpies offset.", "Hypothetical packings were off by 24% in 25 enthalpies and 15% in 6 temperatures, in rev-vdW-DF2. The worst temperature, ZrBr4's, was off by -44%.", "A second DFT program, our DFT code, repeated 44 early crystals' static energies on the same structures. It differed by a mean 1.5% in r²SCAN+rVV10, but was always lower in rev-vdW-DF2: by 4 to 7% for compounds with carbon, and by up to 18% for halides.", "In small crystals, 680 eV (six tested) or finer grids (five) moved the static energies by 0.6% at most. Another 3 Å on the least vacuum and the mesh's least repeat (eleven) moved them by up to 0.3%, or 2% in SbI3. A larger cell for the vibrations moved six crystals' entropies by up to 1.6%, and their lowest optical modes by up to 7%, but in 39 whose first cell had forces of over 0.04 eV/Å it moved the entropy by up to 6%, and in 17 of those a low mode by 10 to 58%. ", "For a random 30 early molecules of over 35 atoms, a longer search of the gas's shapes, from another seed, gained at most 0.6 kJ/mol (0.3% of the static energy). "], "spin": {"net_unpaired_electrons": "0", "about": "No other spin of the crystal's own molecule was calculated."}, "sublimation": [{"change": "Ta(tBu-amd)2(NtBu)F, crystal → Ta(tBu-amd)2(NtBu)F, gas", "static_energy_kJ_per_mol": {"rev-vdW-DF2": 144.2, "r²SCAN-D4": 123.2, "r²SCAN+rVV10": 147.7, "PBE0-D4": 116.4, "range": "31.3 kJ/mol, 24% of their mean size"}, "enthalpy_at_298_K_kJ_per_mol_guessed_as_2RT_less": {"rev-vdW-DF2": 139.3, "r²SCAN-D4": 118.2, "r²SCAN+rVV10": 142.7, "PBE0-D4": 111.4, "range": "31.3 kJ/mol, 24% of their mean size"}}], "parts_of_the_first_static_energy_kJ_per_mol": {"parting_the_rigid_molecules_in_rev-vdW-DF2": 148.4, "their_relaxing_in_the_gas_in_rev-vdW-DF2": -4.2, "the_D4_term_of_r²SCAN-D4": 86.2, "the_D4_term_of_PBE0-D4": 128.9}, "in_rev-vdW-DF2": {"mean_bonds_Å": {"measured": {"Ta–F": 1.943, "Ta–N": 2.132}, "relaxed_crystal": {"Ta–F": 1.949, "Ta–N": 2.145}, "gas": {"Ta–F": 1.934, "Ta–N": 2.15}}, "crystal": {"density_g_per_cm3": 1.436, "short_contacts_between_molecules_Å": {"F···H": 2.23, "H···H": 2.02, "C···H": 2.78}, "space_group": "P2_1/c", "hall_symbol": "-P 2ybc", "cell_Å_and_degrees": [17.268, 10.117, 16.198, 90.0, 94.75, 90.0], "fractional_sites": "Ta 0.2537 0.8740 0.6204; F 0.2379 0.7510 0.7101; N 0.3419 0.9572 0.6582; N 0.2969 0.7063 0.5483; N 0.2642 0.8957 0.4880; N 0.1190 0.8253 0.5811; N 0.1645 0.0026 0.6512; C 0.4401 0.1185 0.6244; C 0.4141 0.0749 0.7728; C 0.4767 0.9005 0.6911; C 0.4191 0.5766 0.5367; C 0.2886 0.4628 0.5199; C 0.3405 0.5486 0.6565; C 0.1798 0.9664 0.3637; C 0.2284 0.1240 0.4739; C 0.3223 0.0341 0.3806; C 0.0861 0.5964 0.6213; C 0.9835 0.7395 0.5424; C 0.0986 0.6614 0.4739; C 0.1861 0.0820 0.7962; C 0.2220 0.2205 0.6775; C 0.0836 0.1930 0.6973; C 0.3189 0.7256 0.3960; C 0.0370 0.9073 0.6911; C 0.4163 0.0128 0.6861; C 0.3354 0.5766 0.5630; C 0.2496 0.0009 0.4256; C 0.0712 0.7083 0.5572; C 0.1625 0.1207 0.7057; C 0.2932 0.7750 0.4769; C 0.1049 0.9124 0.6382; H 0.4423 0.0748 0.5623; H 0.4980 0.1592 0.6443; H 0.3982 0.2008 0.6200; H 0.3729 0.1582 0.7720; H 0.4720 0.1118 0.7954; H 0.3961 0.0002 0.8169; H 0.4598 0.8236 0.7344; H 0.4797 0.8549 0.6296; H 0.5349 0.9376 0.7127; H 0.4492 0.4865 0.5603; H 0.4514 0.6627 0.5633; H 0.4218 0.5779 0.4693; H 0.2300 0.4575 0.5418; H 0.3182 0.3682 0.5348; H 0.2821 0.4719 0.4520; H 0.3729 0.6275 0.6912; H 0.3709 0.4540 0.6690; H 0.2826 0.5425 0.6795; H 0.1901 0.8797 0.3251; H 0.1286 0.9472 0.3983; H 0.1666 0.0508 0.3215; H 0.2177 0.2087 0.4319; H 0.1760 0.1060 0.5067; H 0.2764 0.1497 0.5200; H 0.3729 0.0475 0.4261; H 0.3131 0.1276 0.3461; H 0.3363 0.9580 0.3359; H 0.1482 0.5701 0.6273; H 0.0520 0.5078 0.6020; H 0.0705 0.6256 0.6833; H 0.9531 0.7432 0.5993; H 0.9547 0.6626 0.5026; H 0.9748 0.8352 0.5102; H 0.0848 0.7359 0.4253; H 0.0695 0.5680 0.4545; H 0.1617 0.6452 0.4795; H 0.1484 0.0048 0.8192; H 0.1835 0.1688 0.8370; H 0.2460 0.0438 0.8012; H 0.2782 0.1724 0.6716; H 0.2298 0.3016 0.7229; H 0.2015 0.2638 0.6173; H 0.0616 0.2002 0.6316; H 0.0921 0.2945 0.7210; H 0.0388 0.1465 0.7318; H 0.3792 0.7570 0.3893; H 0.2826 0.7639 0.3427; H 0.3172 0.6177 0.3927; H 0.9863 0.9606 0.6620; H 0.0519 0.9500 0.7525; H 0.0200 0.8046 0.6998"}, "gas": {"Ta(tBu-amd)2(NtBu)F": {"search": "The learned potential OrbMol-v2 relaxed 40 shaken starts, with any groups turned, and no other isomer tried. DFT relaxed the shape that it has in the crystal's start, and the potential's lowest. They ended within 0.3 kJ/mol.", "ligand_atoms_at_bonding_distance": "Ta has 1 F and 5 N", "dipole_D": 2.86, "structure_Å": "Ta 0.324 0.258 -0.104; F 0.511 1.387 -1.663; N 1.565 0.919 1.021; N -1.473 1.418 0.496; N -1.062 -0.551 1.401; N -0.895 -1.170 -1.613; N 1.233 -1.439 -0.989; C 2.637 0.647 3.204; C 3.846 1.752 1.279; C 1.901 2.894 2.377; C -2.192 3.485 1.712; C -3.317 2.828 -0.464; C -0.966 3.614 -0.438; C -2.262 -2.726 1.629; C 0.165 -2.507 2.092; C -1.431 -1.494 3.694; C -2.007 0.005 -3.501; C -2.448 -2.476 -3.110; C -3.274 -0.789 -1.507; C 3.507 -0.976 -1.875; C 3.181 -1.961 0.390; C 2.748 -3.390 -1.563; C -3.196 0.562 2.139; C 0.614 -2.214 -3.326; C 2.477 1.530 1.951; C -2.005 2.794 0.345; C -1.185 -1.785 2.200; C -2.108 -1.121 -2.454; C 2.637 -1.939 -1.047; C -1.911 0.481 1.353; C 0.282 -1.637 -1.969; H 1.655 0.483 3.675; H 3.301 1.128 3.940; H 3.064 -0.334 2.947; H 4.304 0.794 0.992; H 4.536 2.272 1.965; H 3.724 2.363 0.372; H 1.790 3.553 1.503; H 0.910 2.757 2.837; H 2.563 3.387 3.108; H -3.040 3.092 2.286; H -2.372 4.561 1.557; H -1.279 3.377 2.317; H -3.154 2.413 -1.470; H -3.656 3.870 -0.577; H -4.133 2.262 0.009; H 0.006 3.601 0.075; H -1.309 4.657 -0.517; H -0.817 3.211 -1.447; H -3.271 -2.291 1.664; H -2.027 -2.960 0.580; H -2.284 -3.667 2.202; H 0.388 -2.742 1.042; H 0.973 -1.871 2.484; H 0.142 -3.445 2.669; H -2.448 -1.141 3.906; H -0.716 -0.737 4.052; H -1.275 -2.415 4.278; H -1.208 -0.172 -4.236; H -1.786 0.961 -3.003; H -2.957 0.101 -4.050; H -1.816 -2.727 -3.970; H -3.490 -2.453 -3.466; H -2.364 -3.286 -2.367; H -4.207 -0.669 -2.079; H -3.069 0.142 -0.965; H -3.416 -1.597 -0.774; H 3.150 -0.873 -2.911; H 4.550 -1.331 -1.908; H 3.492 0.025 -1.418; H 2.981 -1.005 0.886; H 4.267 -2.139 0.369; H 2.713 -2.765 0.976; H 1.965 -4.018 -1.109; H 3.723 -3.800 -1.258; H 2.688 -3.486 -2.653; H -3.011 0.954 3.150; H -3.650 -0.430 2.241; H -3.919 1.220 1.646; H 0.471 -3.305 -3.337; H 1.652 -2.004 -3.600; H -0.032 -1.779 -4.092"}}}, "run_times": ["r²SCAN single point on a molecule, to choose its spin, in VASP (82 atoms): 64 s on 32 vCPUs (Intel Xeon).", "rev-vdW-DF2 relaxation of a crystal and its cell in VASP (328 atoms): 5,726 s on 32 vCPUs (AMD EPYC).", "single points on a crystal, up to r²SCAN+rVV10, in VASP (328 atoms): 1,364 s on 32 vCPUs (AMD EPYC).", "single points on a crystal, up to PBE0, in VASP (328 atoms): 4,636 s on 32 vCPUs (AMD EPYC).", "rev-vdW-DF2 single point on a molecule in its crystal's shape, in VASP (82 atoms): 201 s on 32 vCPUs (AMD EPYC).", "a search of a molecule's shapes, with the learned potential OrbMol-v2 (82 atoms): 373 s on 8 vCPUs (Intel Xeon).", "rev-vdW-DF2 relaxation of a molecule in VASP, 2 runs (82 atoms): 1,366 to 1,655 s each on 32 vCPUs (AMD EPYC, Intel Xeon).", "single points on a molecule, up to r²SCAN+rVV10, in VASP (82 atoms): 497 s on 32 vCPUs (AMD EPYC).", "single points on a molecule, up to PBE0, in VASP (82 atoms): 343 s on 32 vCPUs (AMD EPYC)."]}